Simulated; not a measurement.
{"formula": "Nb2CoNi3", "space_group": "P6_3/mmc", "property": "electric field gradients and quadrupole couplings", "method": {"name": "r²SCAN", "program": "our DFT code", "known_error": "In our tests on 74 crystals, none a known magnet or with a U, 83 quadrupole couplings lay typically 10% from the measured ones, but small ones can be far off, and in four salts with nearly degenerate d orbitals Fe's Mössbauer splittings were mostly 1.6 to 3 times too large."}, "notes": ["The gradients are for atoms at rest. Vzz is the tensor's principal value of largest size. A coupling is the size of eQVzz/h, for the isotope's tabulated quadrupole moment Q (Stone, IAEA, INDC(NDS)-0833, 2021).", "The gradient at Ni is less sure than the known error says. In our repeats of gradients over 0.3 × 10²¹ V/m² that passed our other checks, our DFT code's and VASP's sizes differed by over a quarter at 17 of 48 sites of Ni and 12 of 44 of Ir, against 4% of all others.", "The gradients are those of the magnetic state, whose order, uneven filling of the orbitals or slight distortion can give a site a gradient or an asymmetry that the structure's symmetry forbids. Where it makes a site's atoms differ, the largest is given. An NQR line leaves out the hyperfine field of that order, which would split it.", "The remaining notes are on the crystal's structure and ground state.", "r²SCAN puts the magnetic metals Cr, Fe and Co too low in energy beside many of their compounds, so one that has been made can seem unstable, most of all where that element is among its competing phases.", "r²SCAN can give a metal moments that are too large, or that the real one lacks, and can choose the wrong order."], "caution": "Some of these results are doubtful; see the notes after them.", "values": {"sites": {"Nb": {"Vzz_1e21_V_per_m2": -0.79, "asymmetry": 0.0, "Vzz_axis": "along c (towards a neighbouring Nb)", "isotope": "93Nb", "quadrupole_coupling_size_MHz": 6.14, "highest_NQR_line_MHz": 1.02}, "Co": {"Vzz_1e21_V_per_m2": 1.49, "asymmetry": 0.0, "isotope": "59Co", "quadrupole_coupling_size_MHz": 15.1, "highest_NQR_line_MHz": 3.24}, "Ni": {"Vzz_1e21_V_per_m2": 0.53, "asymmetry": 0.91, "isotope": "61Ni", "quadrupole_coupling_size_MHz": 2.08, "highest_NQR_line_MHz": 1.18}}}, "structure": {"cell": {"a": 4.756, "c": 7.829}, "sites": [["Nb", "4f", "1/3", "2/3", 0.0617], ["Co", "2a", 0, 0, 0], ["Ni", "6h", 0.8317, 0.6634, 0.25]], "relaxed_in": "r²SCAN", "starting_structure": "a calculated one from the Alexandria database"}, "ground_state": {"method": "r²SCAN", "program": "our DFT code", "energy_above_hull_meV_per_atom": 88, "magnetic_order": "ferromagnetic"}, "notes_on_the_results": {"notes": ["By Löwdin's projections, Nb's d orbitals hold 4.43 electrons, and dxy + dx²−y² − (dxz + dyz)/2 − dz² is 0.00, with z along the axis of Vzz. These counts move charge from anions to cations, so they compare only between sites with like neighbours, and to about 0.03 electron. A positive imbalance makes Vzz more positive, but uneven p orbitals, which aren't counted, often outweigh it.", "At Co and Ni, a coarser mesh of k-points may change the gradient by up to a quarter, or by 0.04 × 10²¹ V/m² where it is small.", "Where the asymmetry is near 1, Vzz's sign and axis say little."]}, "run_times": {"this_property": ["Our DFT code, r²SCAN single point with electric field gradients, 2 runs (12 atoms, spin-polarised): 30 s (847 k-points) and 3.1 min (1,568 k-points) on 16 vCPUs.", "Our DFT code, r²SCAN single point (12 atoms, 847 k-points, spin-polarised): 56 s on 16 vCPUs (Intel Xeon).", "Together these used 72 vCPU-minutes."]}}